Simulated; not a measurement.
{"formula": "MgTeO3", "space_group": "Pnma", "property": "elastic stiffness", "method": {"name": "r²SCAN, from the stresses under strains of about 1% with the atoms relaxed, at 0 K", "program": "dft", "known_error": "In our tests of r²SCAN on semiconductors and insulators without moments, the bulk modulus was typically 6% from the measured one (167 crystals), and the shear modulus 4%, mostly too high (57)."}, "notes": ["The constants are the independent ones, in Voigt's notation, with x along a and y in the plane of a and b.", "The first three moduli are a polycrystal's, as Hill's means of Reuss's and Voigt's bounds, and they give the sound speeds and the Debye temperature. The hydrostatic bulk modulus is a single crystal's, in the limit of zero pressure. The minimum conductivity is Cahill's estimate of what vibrations alone would carry in the same solid fully disordered, at high temperature, and isn't the crystal's.", "An elastically stable crystal can still have unstable vibrations.", "The values leave out spin–orbit coupling.", "The remaining notes are on the crystal's structure and ground state.", "The gap in r²SCAN is typically 20 to 30% too narrow, by our tests."], "structure": {"cell": {"a": 5.892, "b": 7.998, "c": 5.805}, "sites": [["Mg", "4a", 0, 0, 0], ["Te", "4c", 0.1266, 0.25, 0.4505], ["O", "4c", 0.4234, 0.25, 0.5778], ["O", "8d", 0.2165, 0.0653, 0.2685]], "relaxed_in": "r²SCAN", "starting_structure": "a calculated one from the Alexandria database"}, "values": {"bulk_modulus_GPa": 57.6, "shear_modulus_GPa": 37.5, "young_modulus_GPa": 92.4, "poisson_ratio": 0.23, "elastically_stable": true, "elastic_constants_GPa": {"C11": 70.9, "C12": 23.4, "C13": 34.6, "C22": 149, "C23": 51.3, "C33": 112, "C44": 56.4, "C55": 22.6, "C66": 47.6}, "density_g_per_cm3": 4.85, "hydrostatic_bulk_modulus_GPa": 54.0, "bulk_modulus_bounds_GPa": [54.0, 61.2], "shear_modulus_bounds_GPa": [34.7, 40.2], "universal_anisotropy_index": 0.92, "bulk_over_shear_modulus": 1.54, "young_moduli_along_x_y_z_GPa": [59.8, 125, 84.3], "linear_compressibilities_along_x_y_z_per_TPa": [11.0, 3.65, 3.84], "longitudinal_sound_speed_km_per_s": 4.71, "transverse_sound_speed_km_per_s": 2.78, "mean_sound_speed_km_per_s": 3.08, "debye_temperature_K": 383, "minimum_lattice_thermal_conductivity_W_per_m_K": 1.0}, "ground_state": {"method": "r²SCAN", "program": "dft", "energy_above_hull_meV_per_atom": 64, "magnetic_order": "none"}, "run_times": {"this_property": ["r²SCAN relaxation in a fixed cell for the elastic constants, 7 runs (20 atoms, 72 k-points): from 9 s (4 steps) to 37 s (5 steps) on 16 vCPUs, summing to 1.9 min."]}}